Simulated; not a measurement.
{"formula": "Ca2PdF6", "space_group": "Cmce", "property": "electric field gradients and quadrupole couplings", "method": {"name": "r²SCAN", "program": "dft", "known_error": "In our tests on 74 crystals, 83 quadrupole couplings of various elements lay typically 10% from the measured ones, and within 25% four times in five, though small ones can be far off."}, "notes": ["The gradients are for atoms at rest. Vzz is the tensor's principal value of largest size. A coupling is the size of eQVzz/h, for the isotope's tabulated quadrupole moment Q (Stone, IAEA, INDC(NDS)-0833, 2021). A site's number counts its element's sites in the structure's order.", "The remaining notes are on the crystal's structure and ground state.", "In our tests on compounds of Rh, Ir, Pd, Pt or Au with oxygen or a halogen, the gap in r²SCAN was typically 30 to 50% narrower than HSE06's, which may itself be too wide."], "caution": "Some of these results are doubtful; see the notes after them.", "values": {"sites": {"Ca": {"Vzz_1e21_V_per_m2": -1.12, "asymmetry": 0.65, "Vzz_axis": "at 35° to its shortest bond (to F)", "isotope": "43Ca", "quadrupole_coupling_size_MHz": 1.11, "highest_NQR_line_MHz": 0.227}, "Pd": {"Vzz_1e21_V_per_m2": null}, "F1": {"Vzz_1e21_V_per_m2": 0.65, "asymmetry": 0.88}, "F2": {"Vzz_1e21_V_per_m2": 12.5, "asymmetry": 0.28}}}, "structure": {"cell": {"a": 16.101, "b": 5.49, "c": 5.481}, "sites": [["Ca", "8d", 0.3332, 0, 0], ["Pd", "4a", 0, 0, 0], ["F", "8e", 0.25, 0.2357, 0.25], ["F", "16g", 0.0902, 0.1743, 0.8245]], "relaxed_in": "r²SCAN", "starting_structure": "a guess, made by putting other elements into another crystal's structure, and relaxing or resizing it with learned potentials"}, "ground_state": {"method": "r²SCAN", "program": "dft", "energy_above_hull_meV_per_atom": 10, "magnetic_order": "none"}, "notes_on_the_results": {"notes": ["In 10²¹ V/m², Vzz comes out as −35.5 (asymmetry 0.10) at Pd. That isn't given as a value, since it's what is left of large parts that cancel, on which our codes have disagreed.", "Where the asymmetry is near 1, Vzz's sign and axis say little."]}, "run_times": {"this_property": ["r²SCAN single point with electric field gradients (18 atoms, 200 k-points): 21 s on 4 vCPUs (AMD EPYC)."]}}